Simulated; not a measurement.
{"formula": "Ca3Cu4Ge4", "space_group": "Immm", "property": "optical response and colour of a metal", "method": {"name": "r²SCAN", "program": "dft", "known_error": "In our tests on 21 metals, its reflectance near 633 nm missed the measured one by 4 percentage points in the median, but by 19 to 28 in copper, TiN and AuAl₂, and in an earlier test by 38 in VN."}, "notes": ["The spectrum is that of independent particles, without local fields or spin–orbit coupling. The free electrons' damping isn't calculated, but taken as 0.1 eV. The transitions between bands are smeared by 0.1 eV, and their lifetimes, which would smooth peaks and dips, are left out.", "A reflectance is a flat surface's at normal incidence, and the colour is that of its mirror reflection in daylight. They and ε are means over polarisations. The film is free-standing and has that mean ε, and the sunlight is AM1.5G. The sphere is far smaller than the wavelength, and a value for a range is a mean over photon energy. The dip is the lowest clear local minimum from 390 to 750 nm, and its place is only rough.", "r²SCAN puts the filled d bands of Cu too high, so any transitions from them begin too low, in a true metal by some tenths of an eV.", "The lowest plasmon is taken as the first energy at which ε₁ rises through zero with an ε₂ under 2, or under 5 if that zero is sharp. The strongest peak of energy loss can lie far higher. Over 8 eV ε₁ often grazes zero, so the plasmon can be many eV wide, and another zero could have counted. Its energy hasn't been tested against measurement."], "caution": "The crystal's structure or ground state is in some doubt; see the notes after the results.", "structure": {"cell": {"a": 4.254, "b": 6.733, "c": 13.849}, "sites": [["Ca", "2a", 0, 0, 0], ["Ca", "4j", 0.5, 0, 0.3717], ["Cu", "8l", 0, 0.3136, 0.3296], ["Ge", "4h", 0, 0.1852, 0.5], ["Ge", "4i", 0, 0, 0.2207]], "relaxed_in": "r²SCAN", "starting_structure": "a calculated one from the Alexandria database"}, "values": {"unscreened_plasma_energy_of_free_electrons_eV": 3.85, "least_unscreened_plasma_energy_over_polarisations_eV": 3.46, "polarisation_of_plasmon_and_onset": "along a", "lowest_plasmon_eV": 14.82, "interband_onset_eV": null, "reflectance_percent": {"450 nm": 42, "550 nm": 35, "633 nm": 37, "650 nm": 37}, "permittivity_at_633_nm": {"ε1": 2.7, "ε2": 8.7}, "dip_in_reflectance": {"wavelength_nm": 580, "reflectance_percent": 34}, "interband_ε2": {"0.5 eV": 46, "0.75 eV": 38, "1 eV": 21, "1.25 eV": 14, "1.5 eV": 10, "2 eV": 8.4, "3 eV": 14, "5 eV": 6.5}, "colour_CIELAB": {"L*": 66, "a*": 3, "b*": -7, "C*": 8}, "sunlight_absorbed_by_an_opaque_piece_percent": 49, "daylight_through_a_10_nm_film_percent": 42, "width_of_hyperbolic_range_eV": 0.0, "absorption_of_a_small_sphere_in_water_um2_per_um3": {"400 to 700 nm": 15, "700 to 1350 nm": 11}, "mean_interband_ε2_from_800_to_2500_nm": 24}, "ground_state": {"method": "r²SCAN", "program": "dft", "energy_above_hull_meV_per_atom": 40, "magnetic_order": "none"}, "notes_on_the_results": {"notes": ["The free electrons' plasma energy is 3.85 eV (4.4 along a, 3.5 along b and 3.7 along c). The plasmon is given for light polarised along a, where the crystal conducts best. That polarisation's ε₁ first rises through zero at 1.99 eV, but with an ε₂ of 6.9 that is too damped to count as a plasmon. The lowest zero that is sharp, or has little loss, is the plasmon at 14.82 eV.", "Up to 8 eV, the mean ε₂ of the transitions between bands has a local peak of 16 at 3.2 eV. For light polarised along a, the ε₂ of the transitions between bands is already over 1 at 0.3 eV, the lowest energy that is looked at, so no onset is given. A clear window, in which it stays under 1 just above the plasmon, is looked for only where the plasmon lies under 5 eV.", "At 633 nm, by axis, ε is −0.45 + 7.2i along a, 5.8 + 7.6i along b and 2.7 + 11i along c. Depending on the polarisation, it reflects 38% along a, 31% along b and 40% along c, a contrast of 9 points.", "Between 0.5 and 5 eV, a small sphere of it in water absorbs with its most prominent peak at 1.60 eV, where its cross-section for each volume is 17 μm² per μm³ and ε is −1.4 + 8.1i for the polarisation that absorbs most. By 5 eV that cross-section has risen further, to 77. The sphere's plasmon needs ε₁ near −3.5 and a small ε₂.", "From 3.44 eV to 3.86 eV, ε₁ is negative for one polarisation and positive for another, and that is the widest of several such stretches. But to count as hyperbolic it has to be larger in size than ε₂ in both, and no such range is 0.05 eV wide. Within that stretch it comes nearest at 3.64 eV, where ε is −0.63 + 13i along a, −5.6 + 20i along b and 2.0 + 11i along c.", "The remaining notes are on the crystal's structure and ground state.", "Another structure of this formula, one from Alexandria in space group Immm too but with its atoms arranged differently, lies 33 meV per atom below the crystal."]}, "run_times": {"this_property": ["r²SCAN single point with independent-particle optics (11 atoms, 320 k-points, 160-point k-mesh for the optics, 157 bands, k·p interpolation between the k-points): 3.3 min on 4 vCPUs (Intel Xeon)."]}}